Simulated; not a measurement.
{"material": "amorphous SiO₂/largely crystalline HfO₂ with an oxide layer of 50% Ba and 50% Ga", "family": "dipole layers between amorphous silica and largely crystalline hafnia", "design": {"dopant": "Ga", "codopant": "Ba", "share": 50}, "added_cations_1e14_per_cm2": {"Ba": 3.63, "Ga": 3.63}, "method": "Learned potentials made this structure. NEP89 quenched the two films, and PET-MAD relaxed them, and then, with every mass set to 25 u, melted the middle of the stack at 5000 K, held it at 3200 K for 4.5 ps, cooled it to 1400 K in 9 ps and then to 100 K, and relaxed it. r²SCAN at 500 eV (PAW, Γ point, dipole correction) then relaxed it for up to 12 steps, towards 0.12 eV/Å. Atoms tagged 0 stayed where the potentials put them, and those tagged 2 moved as one body. The undoped stacks' and crystalline oxides' values were calculated beforehand in the DFT code, with the same PAW files. A threshold shift is the vacuum step of a blank, which is the same stack with a layer of HfO₂, less this stack's.", "check_against_measurements": "This method missed its check: for six elements, differences between mean shifts were 0.32 V off, where 0.25 was allowed and predicting no change gives 0.44. That supports a large change's direction, and not its size. The other quantities are unchecked. No measured shift was compared for Ba. No measured shift was compared for Ga.", "limits": "There is no silicon channel, gate metal or fixed charge, and the layer was put at the interface by hand. The potentials have no explicit long-range electrostatics. PET-MAD's energies favour large dipoles more than r²SCAN's do, so it probably exaggerates differences between layers. The slab's free faces can set its gap. The melt's height is fixed by an assumed volume for each oxide, which the added thickness mostly repeats.", "note": "This is one small glass. Its step scatters from glass to glass by 0.6 to 1.2 V, depending on the layer, so only the mean of many is a prediction. A state's shares are as the DFT code divides it among the atoms, and another division would give other shares.", "zero_of_the_shifts": "The blank only adds HfO₂ to HfO₂, which should shift nothing, yet its vacuum step lies 0.26 ± 0.05 V from that of the stack with no layer, for an unknown cause. So the zero of these shifts is unsure by about that much, and those from the blank were mostly more negative than the measured ones.", "threshold_shift_of_all_cells_V": {"mean": -0.695, "standard_error": 0.082, "cells": 128, "mean_from_the_stack_with_no_layer": -0.43}, "r2SCAN": {"vacuum_step_hafnia_less_silica_eV": -0.151, "slab_gap_eV": 3.947, "highest_filled_state_shares": {"O": 0.9, "Si": 0.0, "Hf": 0.01, "Ba": 0.07, "Ga": 0.02}, "lowest_empty_state_shares": {"O": 0.68, "Si": 0.2, "Hf": 0.02, "Ba": 0.04, "Ga": 0.06}, "threshold_shift_V": -1.489, "largest_force_left_eV_per_angstrom": 0.579, "dopants": {"Ba": {"effective_coordination_number": 4.91, "oxygen_bond_angstrom": 2.663, "share_of_its_oxygens_on_Si": 0.37, "share_of_its_oxygens_on_Hf": 0.47}, "Ga": {"effective_coordination_number": 4.16, "oxygen_bond_angstrom": 1.871, "share_of_its_oxygens_on_Si": 0.33, "share_of_its_oxygens_on_Hf": 0.47}}, "Si_O_Si_bridges": 43, "oxygens_on_one_Si": 9, "O_O_bonds": 0}, "HSE06_on_that_structure": {"vacuum_step_hafnia_less_silica_eV": -0.253, "slab_gap_eV": 4.983}, "structure_from_the_learned_potentials": {"cell_angstrom": [10.5, 10.5, 29.0], "elements": "O O Si O Si O Si O O O O Si O Si O O Si O O O O O O Si O O O O Si O O O Si Si Si O O Si O O Si O Si O O Si Si O O Si O Si Si O Si Si O O O O O O O O O O O Si O O Si Si O O Hf Hf O O O Hf Hf O O O O Hf Hf O Hf O Hf Hf O O O O O O O Hf Hf O O O O O O O O O Hf Hf O O O Hf Hf O O Hf O Hf O O O O Hf O Hf Hf O Hf Hf O O O O O Hf O Hf O O O Ba O O O Ga Ga O Ba Ga O O O O O O Ba Ba Ga", "tags": "000011001110110101010000001100001000010110110011101011110100011001001010111221221112122122212111212211112111122112121222212221112221122212121221111111111111111111", "positions_angstrom": [[2.664, 7.051, 7.425], [5.564, 3.476, 7.897], [6.219, 0.589, 6.926], [2.446, 10.055, 8.836], [4.338, 2.056, 11.495], [7.013, 10.068, 10.13], [6.163, 3.412, 6.396], [1.375, 8.033, 5.392], [9.234, 0.85, 9.724], [6.703, 6.588, 9.993], [8.112, 8.231, 13.66], [8.824, 4.387, 7.214], [5.149, 5.98, 11.99], [4.525, 2.111, 14.562], [7.292, 1.156, 8.039], [0.078, 7.379, 12.214], [5.41, 6.345, 5.903], [4.086, 7.119, 9.752], [6.736, 7.254, 5.593], [0.252, 9.404, 10.32], [0.376, 8.959, 7.644], [8.032, 5.595, 7.894], [9.531, 3.603, 8.454], [0.558, 3.048, 8.476], [3.46, 4.846, 8.475], [6.916, 9.828, 6.192], [10.06, 6.38, 15.211], [7.137, 2.173, 10.565], [0.179, 8.973, 6.045], [4.008, 6.889, 5.208], [3.392, 2.081, 8.497], [5.607, 4.732, 5.579], [1.328, 2.668, 11.543], [7.649, 8.38, 6.384], [3.836, 6.4, 8.352], [9.908, 4.815, 6.074], [5.872, 1.86, 5.93], [9.953, 0.258, 11.005], [5.21, 6.528, 7.501], [1.335, 7.506, 9.69], [8.13, 9.82, 13.411], [7.77, 8.082, 7.994], [5.322, 7.006, 10.812], [9.238, 7.032, 9.909], [9.162, 8.438, 5.746], [3.307, 0.58, 7.874], [7.918, 6.818, 8.955], [9.168, 10.004, 12.15], [2.75, 1.907, 11.661], [0.934, 4.253, 5.968], [0.404, 1.309, 11.728], [4.21, 3.451, 8.76], [7.601, 1.03, 9.615], [4.771, 0.542, 11.098], [1.264, 8.984, 8.966], [5.984, 10.009, 11.369], [0.987, 2.714, 5.346], [4.576, 3.252, 10.374], [1.383, 4.032, 7.497], [1.86, 5.415, 5.335], [4.829, 0.07, 7.622], [1.09, 3.137, 9.995], [1.171, 3.783, 12.668], [2.594, 0.757, 6.419], [7.766, 3.491, 6.414], [6.48, 8.65, 18.899], [0.278, 0.039, 5.539], [2.464, 6.873, 5.805], [5.419, 8.493, 11.467], [0.528, 1.597, 7.728], [0.015, 7.641, 10.672], [1.073, 1.298, 6.198], [10.059, 1.886, 17.98], [10.254, 0.236, 20.143], [8.855, 1.831, 19.653], [2.429, 8.741, 23.371], [0.958, 8.744, 21.977], [4.816, 10.477, 20.156], [8.929, 8.752, 21.77], [2.431, 1.739, 23.37], [8.527, 8.513, 19.632], [9.917, 7.003, 20.191], [4.822, 6.988, 20.241], [1.283, 10.493, 23.791], [1.39, 4.013, 16.238], [2.43, 5.237, 23.368], [10.347, 3.491, 22.255], [7.508, 1.284, 16.977], [7.684, 5.243, 23.355], [3.728, 6.99, 23.741], [5.093, 6.992, 22.265], [3.936, 1.694, 19.554], [3.727, 10.49, 23.746], [4.223, 10.107, 17.823], [2.125, 1.728, 18.742], [5.394, 1.902, 18.188], [8.93, 1.742, 21.773], [0.472, 0.107, 16.399], [0.962, 5.24, 21.972], [5.091, 10.492, 22.268], [4.166, 5.255, 19.449], [6.04, 8.854, 16.406], [7.702, 0.186, 19.495], [4.135, 7.186, 17.938], [3.675, 8.746, 21.785], [2.943, 2.424, 14.535], [2.06, 9.0, 18.964], [7.805, 3.486, 19.019], [8.387, 3.506, 16.065], [6.205, 8.743, 21.972], [5.094, 3.491, 22.264], [9.392, 1.439, 15.975], [10.24, 3.462, 20.13], [6.207, 1.74, 21.978], [8.266, 5.444, 13.567], [10.348, 6.992, 22.254], [3.958, 8.7, 19.409], [8.98, 6.995, 23.723], [6.537, 10.49, 23.79], [7.682, 8.743, 23.356], [8.933, 5.244, 21.77], [6.192, 6.987, 17.651], [1.283, 3.492, 23.792], [8.978, 10.494, 23.733], [3.679, 1.738, 21.784], [9.721, 8.987, 18.196], [9.042, 5.202, 19.596], [5.575, 4.932, 18.028], [7.685, 1.741, 23.361], [10.345, 10.494, 22.258], [3.727, 3.487, 23.74], [6.319, 10.494, 17.981], [0.716, 10.396, 18.396], [6.207, 5.243, 21.97], [6.538, 3.495, 23.786], [1.286, 6.989, 23.786], [10.192, 5.09, 18.034], [8.978, 3.493, 23.726], [0.989, 3.55, 18.116], [3.679, 5.238, 21.784], [6.614, 3.26, 17.173], [0.961, 1.743, 21.976], [6.539, 6.994, 23.784], [7.745, 6.613, 18.939], [1.753, 0.0, 14.168], [2.401, 4.795, 18.806], [0.043, 2.135, 14.573], [4.559, 0.52, 14.904], [8.592, 5.223, 15.436], [4.305, 9.544, 16.051], [5.468, 3.035, 15.49], [5.649, 7.302, 14.165], [9.399, 6.892, 13.577], [3.132, 8.502, 15.206], [7.062, 6.082, 16.099], [5.01, 2.427, 12.94], [4.68, 3.454, 20.18], [8.568, 0.177, 14.656], [6.668, 10.258, 12.819], [6.952, 4.121, 11.953], [1.376, 6.962, 17.001], [1.368, 3.367, 14.524]]}, "structure_after_r2SCAN": {"cell_angstrom": [10.5, 10.5, 29.0], "elements": "O O Si O Si O Si O O O O Si O Si O O Si O O O O O O Si O O O O Si O O O Si Si Si O O Si O O Si O Si O O Si Si O O Si O Si Si O Si Si O O O O O O O O O O O Si O O Si Si O O Hf Hf O O O Hf Hf O O O O Hf Hf O Hf O Hf Hf O O O O O O O Hf Hf O O O O O O O O O Hf Hf O O O Hf Hf O O Hf O Hf O O O O Hf O Hf Hf O Hf Hf O O O O O Hf O Hf O O O Ba O O O Ga Ga O Ba Ga O O O O O O Ba Ba Ga", "tags": "000011001110110101010000001100001000010110110011101011110100011001001010111221221112122122212111212211112111122112121222212221112221122212121221111111111111111111", "positions_angstrom": [[2.664, 7.051, 7.425], [5.564, 3.476, 7.897], [6.219, 0.589, 6.926], [2.446, 10.055, 8.836], [4.292, 2.081, 11.463], [6.902, 10.107, 10.109], [6.163, 3.412, 6.396], [1.375, 8.033, 5.392], [9.148, 0.872, 9.734], [6.747, 6.667, 9.971], [7.928, 8.4, 13.631], [8.824, 4.387, 7.214], [5.31, 5.792, 11.899], [4.405, 2.346, 14.54], [7.292, 1.156, 8.039], [-0.039, 7.427, 12.211], [5.41, 6.345, 5.903], [4.119, 7.07, 9.77], [6.736, 7.254, 5.593], [0.178, 9.45, 10.318], [0.376, 8.959, 7.644], [8.032, 5.595, 7.894], [9.531, 3.603, 8.454], [0.558, 3.048, 8.476], [3.46, 4.846, 8.475], [6.916, 9.828, 6.192], [10.035, 6.896, 15.212], [7.078, 2.244, 10.569], [0.179, 8.973, 6.045], [4.008, 6.889, 5.208], [3.392, 2.081, 8.497], [5.607, 4.732, 5.579], [1.306, 2.723, 11.501], [7.649, 8.38, 6.384], [3.836, 6.4, 8.352], [9.908, 4.815, 6.074], [5.872, 1.86, 5.93], [9.875, 0.305, 11.013], [5.21, 6.528, 7.501], [1.356, 7.577, 9.743], [7.967, 9.983, 13.417], [7.77, 8.082, 7.994], [5.379, 6.931, 10.819], [9.299, 7.022, 9.832], [9.162, 8.438, 5.746], [3.307, 0.58, 7.874], [7.94, 6.821, 8.946], [9.143, 10.134, 12.244], [2.702, 1.949, 11.676], [0.934, 4.253, 5.968], [0.356, 1.383, 11.653], [4.21, 3.451, 8.76], [7.52, 1.069, 9.635], [4.658, 0.537, 11.072], [1.237, 9.026, 8.985], [5.868, 9.99, 11.346], [0.987, 2.714, 5.346], [4.538, 3.254, 10.353], [1.383, 4.032, 7.497], [1.86, 5.415, 5.335], [4.829, 0.07, 7.622], [1.121, 3.18, 9.958], [1.092, 3.886, 12.563], [2.594, 0.757, 6.419], [7.766, 3.491, 6.414], [6.235, 9.272, 18.583], [0.278, 0.039, 5.539], [2.464, 6.873, 5.805], [5.408, 8.435, 11.51], [0.528, 1.597, 7.728], [-0.006, 7.674, 10.67], [1.073, 1.298, 6.198], [9.797, 2.393, 17.847], [9.994, 0.875, 20.006], [8.588, 2.433, 19.508], [2.173, 9.394, 23.198], [0.702, 9.396, 21.804], [4.562, 11.167, 19.907], [8.673, 9.405, 21.597], [2.175, 2.392, 23.197], [8.225, 9.142, 19.485], [9.718, 7.605, 19.968], [4.68, 7.597, 20.056], [1.027, 11.145, 23.618], [1.1, 4.305, 16.054], [2.174, 5.89, 23.195], [10.09, 4.143, 22.082], [7.246, 1.76, 16.93], [7.427, 5.895, 23.182], [3.472, 7.642, 23.567], [4.837, 7.644, 22.092], [3.612, 2.417, 19.463], [3.471, 11.143, 23.573], [4.136, 10.418, 17.52], [1.838, 2.353, 18.581], [5.035, 2.596, 18.074], [8.674, 2.394, 21.6], [0.288, 0.589, 16.306], [0.706, 5.892, 21.799], [4.835, 11.144, 22.094], [3.73, 5.919, 19.329], [5.691, 8.521, 15.98], [7.377, 0.812, 19.553], [3.737, 7.681, 17.912], [3.419, 9.398, 21.612], [2.798, 2.572, 14.539], [1.856, 9.671, 18.863], [7.526, 4.082, 18.864], [8.266, 3.783, 15.918], [5.949, 9.395, 21.798], [4.838, 4.143, 22.091], [9.124, 1.801, 15.871], [9.977, 4.104, 19.923], [5.951, 2.392, 21.805], [8.129, 5.669, 13.866], [10.092, 7.644, 22.08], [3.751, 9.306, 19.238], [8.724, 7.647, 23.55], [6.281, 11.142, 23.616], [7.426, 9.395, 23.183], [8.677, 5.896, 21.597], [5.872, 7.399, 17.635], [1.027, 4.144, 23.618], [8.722, 11.147, 23.56], [3.423, 2.391, 21.611], [9.433, 9.635, 18.086], [8.792, 5.84, 19.419], [5.073, 5.458, 17.886], [7.429, 2.393, 23.188], [10.089, 11.147, 22.085], [3.471, 4.139, 23.567], [5.977, 11.28, 18.065], [0.484, 11.006, 18.293], [5.951, 5.895, 21.797], [6.282, 4.147, 23.613], [1.029, 7.641, 23.613], [9.721, 5.574, 17.641], [8.722, 4.146, 23.553], [0.673, 4.074, 17.937], [3.423, 5.89, 21.611], [6.416, 3.958, 17.01], [0.705, 2.395, 21.802], [6.283, 7.646, 23.611], [7.441, 7.22, 18.951], [1.474, 0.18, 14.099], [1.95, 5.433, 18.67], [-0.279, 2.435, 14.367], [4.669, 0.821, 14.973], [8.82, 5.585, 15.832], [4.237, 9.687, 15.797], [5.314, 3.487, 15.282], [5.725, 6.83, 14.147], [9.23, 7.096, 13.584], [2.772, 8.866, 15.127], [7.063, 5.993, 16.487], [4.901, 2.5, 12.91], [4.353, 4.142, 20.044], [8.312, 0.413, 14.649], [6.569, 10.433, 12.732], [7.23, 3.685, 12.646], [1.184, 7.643, 16.992], [1.194, 3.504, 14.419]]}, "run_times": ["melt and quench of 2 cells with the learned potential PET-MAD, 64 runs (162 atoms): 2,363 to 5,085 s each on 4 vCPUs (AMD EPYC, Intel Xeon).", "r²SCAN relaxation, 128 runs (162 atoms): 105 to 721 s each on 16 vCPUs (AMD EPYC, Intel Xeon).", "HSE06 single point, 4 runs (162 atoms): 420 to 1,134 s each on 16 vCPUs (AMD EPYC, Intel Xeon)."]}